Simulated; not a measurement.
{"formula": "La3Rh3Zn", "space_group": "Cmcm", "property": "electric field gradients and quadrupole couplings", "method": {"name": "r²SCAN", "program": "dft", "known_error": "In our tests on 74 crystals, 83 quadrupole couplings of various elements lay typically 10% from the measured ones, and within 25% four times in five, though small ones can be far off."}, "notes": ["The gradients are for atoms at rest. Vzz is the tensor's principal value of largest size. A coupling is the size of eQVzz/h, for the isotope's tabulated quadrupole moment Q (Stone, IAEA, INDC(NDS)-0833, 2021). A site's number counts its element's sites in the structure's order."], "caution": "Some of these results are doubtful; see the notes after them.", "values": {"sites": {"La1": {"Vzz_1e21_V_per_m2": 3.9, "asymmetry": 0.78, "Vzz_axis": "along b (towards a neighbouring Rh)", "isotope": "139La", "quadrupole_coupling_size_MHz": 19.4, "highest_NQR_line_MHz": 3.89}, "La2": {"Vzz_1e21_V_per_m2": 10.0, "asymmetry": 0.24, "Vzz_axis": "at 42° to its shortest bond (to Rh)", "isotope": "139La", "quadrupole_coupling_size_MHz": 49.8, "highest_NQR_line_MHz": 10.6}, "Rh1": {"Vzz_1e21_V_per_m2": 12.7, "asymmetry": 0.6}, "Rh2": {"Vzz_1e21_V_per_m2": 12.5, "asymmetry": 0.67}, "Zn": {"Vzz_1e21_V_per_m2": 9.32, "asymmetry": 0.52, "isotope": "67Zn", "quadrupole_coupling_size_MHz": 27.5, "highest_NQR_line_MHz": 7.86}}}, "structure": {"cell": {"a": 4.158, "b": 11.096, "c": 13.651}, "sites": [["La", "4c", 0, 0.0365, 0.25], ["La", "8f", 0, 0.3041, 0.1054], ["Rh", "4c", 0, 0.7605, 0.25], ["Rh", "8f", 0, 0.4144, 0.5857], ["Zn", "4a", 0, 0, 0]], "relaxed_in": "r²SCAN", "starting_structure": "a calculated one from the Alexandria database"}, "ground_state": {"method": "r²SCAN", "program": "dft", "energy_above_hull_meV_per_atom": 37, "magnetic_order": "none"}, "notes_on_the_results": {"notes": ["At Rh1, Rh2 and Zn, a coarser mesh of k-points may change the gradient by up to a quarter, or by 0.04 × 10²¹ V/m² where it is small."]}, "run_times": {"this_property": ["r²SCAN single point with electric field gradients, 2 runs (14 atoms): 18 s (324 k-points) and 24 s (648 k-points) on 16 vCPUs (AMD EPYC)."]}}